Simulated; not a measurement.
{"formula": "KHgRhF6", "space_group": "Imma", "property": "relaxed structure and formation energy", "method": {"name": "r²SCAN", "program": "dft", "known_error": "On oxides and halides in our tests, it missed measured formation enthalpies by 0.07 eV per atom and volumes by 1% on average. Its competing phases and elements may have used any of our builds. Put on one zero, their energies agreed within 0.13 meV per atom in nine of ten, but about one magnetic run in fifty ended in another state."}, "notes": ["A learned potential took the relaxation's first steps, and DFT finished it. No distortion of lower symmetry was looked for, except any that an order of spins or orbitals brings, so the crystal may be unstable against one.", "The values with spin–orbit coupling rest on a further run, with no atom moved. All the others leave it out.", "The hull is built from a list of measured and predicted phases of these elements, in the same method. Most of those were relaxed by a learned potential and then loosely by DFT, which in a few left the potential's cell as it was.", "In our tests the cohesive energies of 22 transition metals missed by 0.4 eV per atom on average, and a compound carries its elements' errors in proportion.", "A label such as F1 counts that element's sites, in the structure's order.", "The formation energy is relative to bcc K, solid Hg, fcc Rh and F₂ molecules.", "Our list of phases has no other structure of this formula, so none was compared.", "In our tests on compounds of Rh, Ir, Pd, Pt or Au with oxygen or a halogen, the gap in r²SCAN was typically 30 to 50% narrower than HSE06's, which may itself be too wide."], "structure": {"cell": {"a": 7.23, "b": 7.751, "c": 10.702}, "sites": [["K", "4e", 0, 0.25, 0.6295], ["Hg", "4c", 0.25, 0.25, 0.25], ["Rh", "4a", 0, 0, 0], ["F", "4e", 0, 0.25, 0.3706], ["F", "4e", 0, 0.25, 0.9634], ["F", "16j", 0.1949, 0.0034, 0.1289]], "relaxed_in": "r²SCAN", "before_relaxation": {"source": "a calculated one from the Alexandria database", "space_group": "Imma", "cell": {"a": 7.395, "b": 7.796, "c": 11.072}, "sites": [["K", "4e", 0, 0.25, 0.6167], ["Hg", "4c", 0.25, 0.25, 0.25], ["Rh", "4a", 0, 0, 0], ["F", "4e", 0, 0.25, 0.3673], ["F", "4e", 0, 0.25, 0.9553], ["F", "16j", 0.196, 0.0077, 0.1252]]}}, "values": {"formation_energy_eV_per_atom": -1.998, "energy_above_hull_meV_per_atom": 58, "cohesive_energy_eV_per_atom": 3.33, "band_gap_eV": 1.22, "gap_is_direct": true, "least_direct_gap_eV": 1.22, "density_g_per_cm3": 5.06, "volume_Å3_per_atom": 16.66, "magnetic_order": "none", "formation_energy_with_spin_orbit_eV_per_atom": -1.994, "band_gap_with_spin_orbit_eV": 1.18, "least_direct_gap_with_spin_orbit_eV": 1.18, "dimensions_of_bonding": 3, "is_polar": false, "nearest_neighbours_Å": {"Rh–F": 1.97, "Hg–F": 2.22, "K–F": 2.77}, "neighbours": {"K": "5 F (1 at 2.77 and 4 at 2.95 Å) [KF₅ square pyramid; 5 more F at 3.54 to 3.57 Å]", "Hg": "6 F (2 at 2.22 and 4 at 2.34 Å)", "Rh": "6 F (4 at 1.97 and 2 at 1.98 Å) [RhF₆ octahedron, angles 83 to 97°]", "F1": "2 Hg at 2.22 Å (109° apart) and 1 K at 2.77 Å", "F2": "2 Rh at 1.98 Å (157° apart)", "F3": "1 Rh at 1.97 Å, 1 Hg at 2.34 Å (Rh–F–Hg 121°) and 1 K at 2.95 Å"}, "shortest_distances_of_other_pairs_Å": {"Hg–Hg": 3.62, "Hg–Rh": 3.77, "Rh–Rh": 3.88}, "lowest_mixture_of_other_formulas": [{"formula": "K5Rh3F14", "space_group": "P4/mnc", "share_of_atoms": 0.489, "formation_energy_eV_per_atom": -2.445, "structure_is_by_analogy": true}, {"formula": "HgF2", "space_group": "Fm-3m", "share_of_atoms": 0.333, "formation_energy_eV_per_atom": -1.614, "structure_is_from": "the Materials Project"}, {"formula": "RhF3", "space_group": "R-3c", "share_of_atoms": 0.178, "formation_energy_eV_per_atom": -1.811, "structure_is_from": "the Materials Project"}], "energy_above_that_mixture_meV_per_atom": 58}, "notes_on_the_results": {"notes": ["Through its 6 F, Hg shares corners with 2 Hg (Hg–F–Hg 109°) and 4 Rh. Through its 6 F, Rh shares corners with 4 Hg and 2 Rh (Rh–F–Rh 157°). That count leaves out K.", "No moments survive from a start with parallel spins.", "The band gap is direct, at Γ. The valence bands are as high at the zone-boundary point k = (0, 0, 1), to within 0.01 eV. Here k is in the reciprocal axes of the conventional cell."]}, "run_times": {"relaxation_and_ground_state": ["The learned potential PET-MAD, first guess at the structure, which DFT may not use (18 atoms): 17 s on 4 vCPUs (Intel Xeon).", "r²SCAN single point, 3 runs (18 atoms): from 6 s (3×3×3 k-mesh) to 20 s (45 k-points, spin-polarised) on 4 vCPUs (Intel Xeon), summing to 42 s.", "r²SCAN relaxation (18 atoms, 45 k-points, 8 steps): 8 s on 16 vCPUs (Intel Xeon).", "r²SCAN single point with band energies (18 atoms, 45 k-points, bands at 55 k-points): 7 s on 16 vCPUs (Intel Xeon).", "r²SCAN single point with band energies (18 atoms, 45 k-points, bands at 8 k-points): 9 s on 4 vCPUs (Intel Xeon).", "r²SCAN+SOC single point with band energies (18 atoms, 3×3×3 k-mesh, bands at 10 k-points): 19 s on 16 vCPUs (Intel Xeon).", "Together these used 14 vCPU-minutes."]}}